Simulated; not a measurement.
{"formula": "Sr2IrO4", "space_group": "I4_1/acd", "property": "core-level shift in X-ray photoemission", "of": {"line": "Ir 4f", "reference": "iridium, in space group 225"}, "method": {"name": "r²SCAN without spin–orbit coupling, with a core electron lifted to the Fermi level on one atom in a supercell of 112 atoms, and the valence electrons relaxed (ΔSCF). Our own script subtracts the reference crystal's result", "program": "VASP 6.6.1 (and our DFT code for the ground state's spin–orbit coupling)", "known_error": "Our only tests on magnets were ten lines of Fe, Co, Ni, NiO, Co₃Sn₂S₂, CuBi₂O₄ and VN (to which r²SCAN gives moments), of which divalent Cu's lay 1.5 eV below the measured one, and the others from 0.7 below to 0.4 above, while in ionic oxides without moments most lines were about 1 eV too high."}, "notes": ["A positive shift is a higher binding energy than the reference's. The initial-state part is from the level's depth in the ground state, and the screening part is positive where the hole is screened less well than in the reference. Satellites, vibrations and surfaces are left out.", "The level's depth is from the crystal's own cell, and the screening part from two runs of the supercell with the same settings, with the hole and without. There the hole's atom is a species of its own, and the others may have softer PAW files.", "The reference was calculated at its measured structure.", "The remaining notes are on the crystal's structure and ground state.", "Without a U, r²SCAN can turn an insulating oxide or halide with moments into a metal.", "The magnetic orders were compared without spin–orbit coupling, which is strong on Ir, and can change which is lowest.", "r²SCAN can give a metal moments that are too large, or that the real one lacks, and can choose the wrong order."], "caution": "Some of these results are doubtful; see the notes after them.", "values": {"binding_energy_from_the_fermi_level_eV": 61.27, "binding_energy_shift_eV": 0.47, "initial_state_part_eV": 0.38, "screening_part_eV": 0.08, "counted_from": "the Fermi level", "reference_counted_from": "the Fermi level"}, "structure": {"origin_choice": 2, "cell": {"a": 5.475, "c": 25.923}, "sites": [["Sr", "16d", 0, 0.25, 0.0504], ["Ir", "8a", 0, 0.25, 0.375], ["O", "16d", 0, 0.25, 0.2952], ["O", "16f", 0.1963, 0.4463, 0.125]], "relaxed_in": "r²SCAN", "starting_structure": "a measured one from the Crystallography Open Database"}, "ground_state": {"method": "r²SCAN", "program": "Our DFT code, and our DFT code for spin–orbit coupling, in r²SCAN's locally collinear form", "energy_above_hull_meV_per_atom": 7, "magnetic_order": "ferromagnetic", "kind_of_order_is_decided_in_this_method": false}, "notes_on_the_results": {"notes": ["The spins were started in the crystal's ferromagnetic order. The reference, iridium, is calculated with no moments allowed, so any shift includes what the moments themselves do. The calculated moment on Ir, if it is real, would split the line into a multiplet. That is left out, since the level is averaged over both spins, so a spectrum's tallest peak may lie elsewhere. The hole changes its atom's valence moment from 0.4 to 0.1 μB. A real line then has satellites, and this is the energy of its best screened part. With the hole, the moments of other atoms changed markedly, which they may have no time to do in photoemission, so the energy may be too low.", "A magnetic oxide or halide that has no gap here may be a false metal, whose orbitals can rearrange throughout the supercell once the hole lowers the symmetry, and so make the hole too cheap. A cell of 56 atoms gives the same cost within 0.1 eV, which shows no sign of such a rearrangement. It doesn't tell whether the real crystal has a gap.", "The remaining notes are on the crystal's structure and ground state.", "The magnetic order is undecided, since the lowest states are too close to rank with confidence.", "The Ir ions lie on a symmetry axis and, by a rough count from the net moment, may have their d level partly filled. Uniform strains that split it led to no clearly lower state, but no run started from a Jahn–Teller distortion that alternates from ion to ion. So r²SCAN could have missed a gap that needs such a distortion, or an order of the orbitals or charges.", "The ground state's Fermi level lies about 0.7 eV below a gap of about 0.8 eV, with 4 holes between them for every 28 atoms.", "Spin–orbit coupling takes the ground state's largest spin moment from 0.46 to 0.21 μB.", "The run with the coupling was started afresh, and also from larger moments. The starts ended within 0.1 meV per atom of each other, and the first is given.", "With spin–orbit coupling, Ir's spin density can point many ways within each atom, and r²SCAN has no unique form for that. The run with it takes the locally collinear form, which follows the spin's direction at each point. The gap and Ir's spin can depend strongly on that choice, and on the code. The projected form, which is our DFT code's default and takes only the spin along one axis, tends to give narrower gaps, and the multicollinear form wider ones. None is known to be the most accurate."]}, "run_times": {"this_property": ["VASP, r²SCAN ground state with its core levels, 2 runs: 13 s (1 atom, 24×24×24 k-mesh) and 16 min (28 atoms, 243 k-points, spin-polarised) on 16 vCPUs (AMD EPYC).", "VASP, r²SCAN ΔSCF core-level binding energy from a ground state and a core-hole run, 3 runs: from 4.0 min (27 atoms, 4×4×4 k-mesh) to 2.5 h (112 atoms, 16 k-points, spin-polarised) on 16 vCPUs, summing to 3.0 h.", "Together these used 53 vCPU-hours.", "Its runs, timed or not, include those on its reference."]}}